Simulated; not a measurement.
{"formula": "Ca(OH)2", "space_group": "P-3m1", "property": "the electronic and static permittivities, Born charges and optical vibrations at Γ", "method": {"name": "the dielectric response, starting from the crystal as relaxed in BLYP", "program": "our DFT code", "run_in": "BLYP", "as_run": ["Our DFT code calculated the response to a field and the vibrations at Γ by perturbation theory in BLYP, for the relaxed crystal."], "by_quantity": ["birefringence: BLYP, of the electrons alone, at long wavelengths; in size", "refractive index: BLYP, of the electrons alone, at long wavelengths"], "in_general": "Perturbation theory gives the electronic permittivity and, except in most magnets, the Born charges. Where it can't take the ground state's functional, another stands in. Harmonic vibrations give the ions' part. Against measurements, r²SCAN's electronic permittivity was typically 5% off (HSE06's 2%), at worst 31% high or 66% low, and the top frequency 3%. Across 120 crystals, r²SCAN's static permittivity was typically 4% off below 20, and 21% above. Our DFT code gives the electrons' response and force constants. A repeat uses VASP. Our own scripts take slopes where runs give only forces or Berry phases, impose symmetry and sum rules, find the modes, and apply Gonze and Lee's formulas."}, "notes": ["Our DFT code calculated the response to a field and the vibrations at Γ by perturbation theory in BLYP, for the relaxed crystal."], "structure": {"cell": {"a": 3.656, "c": 5.211}, "sites": [["Ca", "1a", 0, 0, 0], ["O", "2d", "1/3", "2/3", 0.2205], ["H", "2d", "1/3", "2/3", 0.4064]], "relaxed_in": "BLYP", "starting_structure": "a measured one from the Crystallography Open Database"}, "values": {"electronic_permittivity": 2.51, "static_permittivity": 7.3, "refractive_index": 1.586, "birefringence": 0.059, "lowest_optical_vibration_at_Γ_in_cm⁻¹": 231, "highest_vibration_at_Γ_without_the_longitudinal_shift_in_cm⁻¹": 3694, "highest_vibration_at_Γ_with_the_longitudinal_shift_in_cm⁻¹": 3700}, "notes_on_the_results": {"notes": ["Electronic permittivity ε∞, with the ions held: 2.58 in the plane of a and b and 2.39 along c, with a mean of 2.51. Well below the gap and above the vibrations, the mean gives a refractive index of 1.586, and the birefringence is 0.059, with the lower index for a field along c.", "Born charges in e, as means over directions: Ca +2.24 (principal values +1.93, +2.40 and +2.40), O −1.42 (principal values −1.55, −1.55 and −1.17), H +0.30.", "Static permittivity, with the ions free and the cell held: 9.03 in the plane of a and b and 3.82 along c, with a mean of 7.29. Of the 4.78 that the ions add to the mean, 3.24 comes from the vibration at 259 cm⁻¹ (kinetic energy 55% O and 45% Ca), 1.07 from that at 385 cm⁻¹ (97% H) and 0.47 from that at 342 cm⁻¹ (51% O and 46% Ca). The polar vibrations' mean frequency, weighted by what each adds and taken over inverse squares, is 284 cm⁻¹.", "Optical vibrations at Γ, without the longitudinal shift, in cm⁻¹: 231 (×2), 259* (×2), 340, 342*, 385* (×2), 618 (×2), 3683, 3694*. Those marked * are infrared-active. The lowest one's kinetic energy is 99% O, and the highest one's 94% H. With the field that a long polar wave brings, the highest frequency in any direction is 3700 cm⁻¹."]}, "run_times": {"this_calculation": ["Our DFT code, BLYP DFPT Γ-point phonons, permittivity and Born charges with their ground state (5 atoms, 240 k-points): 10 s on 4 vCPUs (AMD EPYC)."]}}